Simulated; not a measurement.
{"pair": "Sc–Pb", "atomic_numbers": [21, 82], "series": ["Short-range repulsion between Sc and another atom", "Short-range repulsion between Pb and another atom"], "about": "The energy of two neutral atoms as they're pushed together, over that of the separate atoms in the same method. It sets how an ion scatters and slows in plasma etching, sputtering and implantation. Each value is that of the lowest electronic state found with the nuclei at rest. A real collision can be too fast to stay in that state, and can eject electrons, and in a solid the neighbours change the last few eV.", "method": "All-electron calculations in PySCF, spin-unrestricted, with scalar relativity (spin-free X2C), Gaussian nuclei, density fitting and no spin–orbit coupling. The basis is Dyall's uncontracted all-electron triple-zeta one, to which we added even-tempered diffuse functions, and d and f functions in its gaps. It has no counterpoise correction. Of the functionals, r²SCAN is the main one, and only ωB97M-V has a term for dispersion.", "search": "At each distance r²SCAN searched the spins and the numbers of filled σ, π, δ and φ orbitals, in the like double-zeta basis, with real orbitals and the symmetry C2v. It moved one electron at a time, tried the neighbouring distances' configurations and orbitals, and tried opposite spins on the two atoms. The other methods ranked up to twelve of its configurations within 2 eV of its lowest, in that basis. Its own lowest few and each of theirs were then run in the triple-zeta basis, where each method gives its lowest. They all start from r²SCAN's orbitals, so they can miss a state that it puts higher or lacks, as where Hartree–Fock would part the two spins further, or slide into another of the same symmetry. No solution's stability was tested, so one may be a saddle point, and too high. For each free atom, up to eight within 2 eV were run in every method. A d-block atom was also run from every high-spin filling of its s and d orbitals, and of their hybrids. Under about 100 eV, Hartree–Fock then made a like search of its own for the pair, and gives the lower of its two results. MP2 and CCSD(T) weren't run on that search's states.", "correlated_methods": "CCSD(T) is unrestricted MP2 in the triple-zeta basis, plus the difference between CCSD(T) and MP2 in the double-zeta one, without its highest empty orbitals. For the pair it's the lowest over the configurations that are lowest in r²SCAN, ωB97M-V or MP2. A run with an amplitude over 0.6 has broken down, and isn't counted, for the pair or for an atom. CCSD(T) also needs the same Hartree–Fock determinant in both bases. So under 100 eV it isn't given where a jump in the difference between their MP2 correlation energies suggests otherwise, as at about 0.2% of points. MP2 and CCSD(T) correlate the outer 31 of the 103 electrons, and are given only at distances where a gap still lies between those and the rest. In MP2 tests of four heavy pairs that freeze shallow shells, that raised the repulsion by up to 4% at 20 to 110 eV, and by up to 16% at a few eV.", "formulas": "ZBL, Kr–C and Molière aren't calculations of this pair. They're the general screened Coulomb formulas that simulators of sputtering and implantation use, with the last two on Firsov's screening length, as in SDTrimSP's manual (Mutzke et al., report IPP 2019-02).", "numerical_checks": "A sample of 89 pairs was searched again, about twice as widely. Atoms with open d shells are the hardest to search, and there is one such atom in 39 of those pairs, and two in 14. Of the sample's 1845 distances, the second search was over 0.05 eV lower at 5 (at worst by 0.08 eV, for Mg–La at 2.2 Å, or 4% of its energy of 2.11 eV), and the first at 4 (at worst by 0.12 eV, for Br–Zr at 2 Å, or 7.1% of its energy of -1.67 eV). At 24 test geometries of 12 pairs, a much finer grid, exact integrals on the same density, and dropping fewer nearly dependent functions each moved r²SCAN's repulsion by at most 0.004 eV, and at most 0.7%.", "lab_check": "This sort of pair hasn't been checked against measurements, which we have only for pairs of noble gases. Pairs of noble gases missed our check against 26 curves of 14 pairs, which were fitted to the scattering of fast beams between 1954 and 1974, and mostly come from one review (Leonas, Sov. Phys. Usp. 15, 266 (1973)). At the middles of those curves, from 0.4 to 78 eV, r²SCAN's closest approach is off by a mean 5.4% (the mark was 5%, the signed mean is +3.7% and the worst 13%), CCSD(T)'s by 5.4% and the ZBL formula's by 9.7%. In its changes between pairs, of a mean 0.61 Å, r²SCAN is off by 21% (the mark was a third), with the right sign in 219 of the 222 over 0.1 Å.", "doubts": ["All the methods lack spin–orbit coupling, which is strong in Pb. In rough tests of six pairs with W, Pt, Pb or Bi (smeared r²SCAN without spin, in the double-zeta basis), it raised the repulsion by 8 to 48% at 2 to 5 eV, and moved it by up to 5% near 35 eV, and by at most 0.6% over 200 eV. So the last few eV are probably too low, and the free atom's spin needn't be the real one's."], "free_atoms_in_r²SCAN": {"Sc": {"spin": 1, "highest_filled_level_eV": -3.69}, "Pb": {"spin": 2, "highest_filled_level_eV": -4.2}}, "energies_eV": [{"distance_Å": 0.3, "r²SCAN": 9727.0, "LDA": 9704.3, "PBE0": 9722.2, "ωB97M-V": 9727.4, "Hartree–Fock": 9741.4, "ZBL": 10395.7, "Kr–C": 9557.7, "Molière": 10228.7}, {"distance_Å": 0.35, "r²SCAN": 6532.5, "LDA": 6512.8, "PBE0": 6528.7, "ωB97M-V": 6533.1, "Hartree–Fock": 6546.5, "ZBL": 6955.2, "Kr–C": 6361.9, "Molière": 7132.5}, {"distance_Å": 0.4, "r²SCAN": 4494.0, "LDA": 4478.2, "PBE0": 4491.3, "ωB97M-V": 4494.8, "Hartree–Fock": 4505.1, "ZBL": 4816.9, "Kr–C": 4374.2, "Molière": 5126.7}, {"distance_Å": 0.45, "r²SCAN": 3182.1, "LDA": 3168.9, "PBE0": 3180.1, "ωB97M-V": 3183.2, "Hartree–Fock": 3191.3, "MP2": 3183.9, "CCSD(T)": 3185.6, "ZBL": 3429.3, "Kr–C": 3087.3, "Molière": 3765.1}, {"distance_Å": 0.5, "r²SCAN": 2322.1, "LDA": 2310.5, "PBE0": 2320.6, "ωB97M-V": 2323.4, "Hartree–Fock": 2331.3, "MP2": 2324.3, "CCSD(T)": 2325.9, "ZBL": 2496.9, "Kr–C": 2226.9, "Molière": 2809.3}, {"distance_Å": 0.6, "r²SCAN": 1311.3, "LDA": 1301.5, "PBE0": 1310.2, "ωB97M-V": 1312.6, "Hartree–Fock": 1320.7, "MP2": 1313.4, "CCSD(T)": 1315.1, "ZBL": 1394.8, "Kr–C": 1220.4, "Molière": 1617.3}, {"distance_Å": 0.7, "r²SCAN": 762.1, "LDA": 755.0, "PBE0": 761.4, "ωB97M-V": 763.5, "Hartree–Fock": 769.6, "MP2": 763.9, "CCSD(T)": 765.2, "ZBL": 821.2, "Kr–C": 705.2, "Molière": 960.4}, {"distance_Å": 0.8, "r²SCAN": 461.7, "LDA": 456.1, "PBE0": 461.2, "ωB97M-V": 462.8, "Hartree–Fock": 467.9, "MP2": 462.7, "CCSD(T)": 463.8, "ZBL": 502.7, "Kr–C": 423.6, "Molière": 582.8}, {"distance_Å": 0.9, "r²SCAN": 292.2, "LDA": 287.6, "PBE0": 291.9, "ωB97M-V": 293.3, "Hartree–Fock": 298.2, "MP2": 292.9, "CCSD(T)": 294.1, "ZBL": 317.4, "Kr–C": 261.7, "Molière": 359.4}, {"distance_Å": 1.0, "r²SCAN": 191.5, "LDA": 187.6, "PBE0": 191.3, "ωB97M-V": 192.5, "Hartree–Fock": 197.3, "MP2": 192.0, "CCSD(T)": 193.2, "ZBL": 205.5, "Kr–C": 165.1, "Molière": 224.4}, {"distance_Å": 1.1, "r²SCAN": 128.5, "LDA": 125.1, "PBE0": 128.5, "ωB97M-V": 129.5, "Hartree–Fock": 134.2, "MP2": 129.0, "CCSD(T)": 130.1, "ZBL": 136.0, "Kr–C": 105.8, "Molière": 141.5}, {"distance_Å": 1.2, "r²SCAN": 87.42, "LDA": 84.45, "PBE0": 87.53, "ωB97M-V": 88.29, "Hartree–Fock": 92.93, "MP2": 87.66, "CCSD(T)": 88.88, "ZBL": 91.86, "Kr–C": 68.65, "Molière": 90.02}, {"distance_Å": 1.3, "r²SCAN": 59.56, "LDA": 56.92, "PBE0": 59.77, "ωB97M-V": 60.39, "Hartree–Fock": 64.91, "MP2": 59.87, "CCSD(T)": 60.99, "ZBL": 63.14, "Kr–C": 44.96, "Molière": 57.66}, {"distance_Å": 1.4, "r²SCAN": 40.59, "LDA": 38.26, "PBE0": 40.87, "ωB97M-V": 41.38, "Hartree–Fock": 45.48, "MP2": 40.86, "CCSD(T)": 41.92, "ZBL": 44.12, "Kr–C": 29.66, "Molière": 37.15}, {"distance_Å": 1.5, "r²SCAN": 27.45, "LDA": 25.11, "PBE0": 27.71, "ωB97M-V": 28.21, "Hartree–Fock": 32.07, "MP2": 27.29, "CCSD(T)": 28.38, "ZBL": 31.29, "Kr–C": 19.69, "Molière": 24.06}, {"distance_Å": 1.6, "r²SCAN": 18.18, "LDA": 16.1, "PBE0": 18.47, "ωB97M-V": 18.91, "Hartree–Fock": 22.48, "MP2": 18.01, "CCSD(T)": 19.01, "ZBL": 22.49, "Kr–C": 13.14, "Molière": 15.65}, {"distance_Å": 1.8, "r²SCAN": 7.456, "LDA": 5.78, "PBE0": 7.784, "ωB97M-V": 8.189, "Hartree–Fock": 11.22, "MP2": 7.329, "CCSD(T)": 8.157, "ZBL": 12.05, "Kr–C": 5.926, "Molière": 6.696}, {"distance_Å": 2.0, "r²SCAN": 2.396, "LDA": 1.006, "PBE0": 2.763, "ωB97M-V": 3.189, "Hartree–Fock": 5.682, "MP2": 2.401, "CCSD(T)": 3.059, "ZBL": 6.709, "Kr–C": 2.707, "Molière": 2.901}, {"distance_Å": 2.2, "r²SCAN": 0.116, "LDA": -1.084, "PBE0": 0.469, "ωB97M-V": 0.912, "Hartree–Fock": 2.218, "MP2": 0.68, "CCSD(T)": 0.706, "ZBL": 3.853, "Kr–C": 1.25, "Molière": 1.27}, {"distance_Å": 2.4, "r²SCAN": -1.112, "LDA": -2.209, "PBE0": -0.829, "ωB97M-V": -0.463, "Hartree–Fock": 0.444, "MP2": -0.397, "CCSD(T)": -0.545, "ZBL": 2.265, "Kr–C": 0.582, "Molière": 0.56}, {"distance_Å": 2.6, "r²SCAN": -1.642, "LDA": -2.573, "PBE0": -1.466, "ωB97M-V": -1.086, "Hartree–Fock": -0.405, "MP2": -0.997, "CCSD(T)": -1.203, "ZBL": 1.355, "Kr–C": 0.273, "Molière": 0.249}], "closest_approach": {"about": "The turning point of a head-on collision with that energy in the centre-of-mass frame, by interpolating each method's energies.", "values": [{"energy_eV": 1, "distance_Å": {"r²SCAN": 2.106, "LDA": 2.0, "PBE0": 2.142, "ωB97M-V": 2.19, "Hartree–Fock": 2.321, "MP2": 2.153, "CCSD(T)": 2.166, "ZBL": 2.721, "Kr–C": 2.258, "Molière": 2.258}, "formulas'_errors_in_%_of_r²SCAN's_distance": {"ZBL": 29.2, "Kr–C": 7.2, "Molière": 7.2}, "of_the_methods_but_Hartree–Fock": {"spread_in_%_of_r²SCAN's_distance": 9.0, "against_ZBL": "all stop the atoms closer together"}}, {"energy_eV": 3, "distance_Å": {"r²SCAN": 1.965, "LDA": 1.896, "PBE0": 1.986, "ωB97M-V": 2.012, "Hartree–Fock": 2.143, "MP2": 1.961, "CCSD(T)": 2.004, "ZBL": 2.293, "Kr–C": 1.974, "Molière": 1.992}, "formulas'_errors_in_%_of_r²SCAN's_distance": {"ZBL": 16.7, "Kr–C": 0.4, "Molière": 1.3}, "of_the_methods_but_Hartree–Fock": {"spread_in_%_of_r²SCAN's_distance": 5.9, "against_ZBL": "all stop the atoms closer together"}}, {"energy_eV": 10, "distance_Å": {"r²SCAN": 1.737, "LDA": 1.699, "PBE0": 1.744, "ωB97M-V": 1.753, "Hartree–Fock": 1.834, "MP2": 1.734, "CCSD(T)": 1.753, "ZBL": 1.862, "Kr–C": 1.668, "Molière": 1.705}, "formulas'_errors_in_%_of_r²SCAN's_distance": {"ZBL": 7.2, "Kr–C": -4.0, "Molière": -1.8}, "of_the_methods_but_Hartree–Fock": {"spread_in_%_of_r²SCAN's_distance": 3.1, "against_ZBL": "all stop the atoms closer together"}}, {"energy_eV": 30, "distance_Å": {"r²SCAN": 1.478, "LDA": 1.458, "PBE0": 1.48, "ωB97M-V": 1.484, "Hartree–Fock": 1.519, "MP2": 1.477, "CCSD(T)": 1.486, "ZBL": 1.513, "Kr–C": 1.397, "Molière": 1.449}, "formulas'_errors_in_%_of_r²SCAN's_distance": {"ZBL": 2.4, "Kr–C": -5.4, "Molière": -1.9}, "of_the_methods_but_Hartree–Fock": {"spread_in_%_of_r²SCAN's_distance": 1.9, "against_ZBL": "all stop the atoms closer together"}}, {"energy_eV": 100, "distance_Å": {"r²SCAN": 1.165, "LDA": 1.157, "PBE0": 1.165, "ωB97M-V": 1.167, "Hartree–Fock": 1.18, "MP2": 1.166, "CCSD(T)": 1.169, "ZBL": 1.178, "Kr–C": 1.113, "Molière": 1.177}, "formulas'_errors_in_%_of_r²SCAN's_distance": {"ZBL": 1.1, "Kr–C": -4.5, "Molière": 1.0}, "of_the_methods_but_Hartree–Fock": {"spread_in_%_of_r²SCAN's_distance": 1.0, "against_ZBL": "all stop the atoms closer together"}}, {"energy_eV": 300, "distance_Å": {"r²SCAN": 0.894, "LDA": 0.89, "PBE0": 0.894, "ωB97M-V": 0.895, "Hartree–Fock": 0.899, "MP2": 0.895, "CCSD(T)": 0.895, "ZBL": 0.913, "Kr–C": 0.871, "Molière": 0.938}, "formulas'_errors_in_%_of_r²SCAN's_distance": {"ZBL": 2.1, "Kr–C": -2.6, "Molière": 4.9}, "of_the_methods_but_Hartree–Fock": {"spread_in_%_of_r²SCAN's_distance": 0.6, "against_ZBL": "all stop the atoms closer together"}}, {"energy_eV": 1000, "distance_Å": {"r²SCAN": 0.649, "LDA": 0.648, "PBE0": 0.649, "ωB97M-V": 0.649, "Hartree–Fock": 0.651, "MP2": 0.649, "CCSD(T)": 0.65, "ZBL": 0.662, "Kr–C": 0.635, "Molière": 0.692}, "formulas'_errors_in_%_of_r²SCAN's_distance": {"ZBL": 2.0, "Kr–C": -2.1, "Molière": 6.6}, "of_the_methods_but_Hartree–Fock": {"spread_in_%_of_r²SCAN's_distance": 0.3, "against_ZBL": "all stop the atoms closer together"}}, {"energy_eV": 3000, "distance_Å": {"r²SCAN": 0.459, "LDA": 0.4584, "PBE0": 0.4589, "ωB97M-V": 0.4591, "Hartree–Fock": 0.4595, "MP2": 0.4592, "CCSD(T)": 0.4593, "ZBL": 0.4707, "Kr–C": 0.4543, "Molière": 0.4886}, "formulas'_errors_in_%_of_r²SCAN's_distance": {"ZBL": 2.5, "Kr–C": -1.0, "Molière": 6.4}, "of_the_methods_but_Hartree–Fock": {"spread_in_%_of_r²SCAN's_distance": 0.2, "against_ZBL": "all stop the atoms closer together"}}]}, "momentum_transfer_cross_section": {"about": "The classical scattering integral of 1 − cos θ over the impact area, at that energy in the centre-of-mass frame, by our own quadrature. A calculated curve counts only where it's positive, so the pair's attraction is left out. The nuclear stopping is the energy that the moving atom loses to one at rest, integrated over the impact area, and so is that area times half its loss in a head-on collision. It's for the elements' mean masses, and leaves out electronic stopping.", "values": [{"energy_eV": 100, "area_Å²": {"r²SCAN": 5.0, "LDA": 4.93, "PBE0": 5.0, "ωB97M-V": 5.02, "Hartree–Fock": 5.16, "MP2": 5.01, "CCSD(T)": 5.04, "ZBL": 5.06, "Kr–C": 4.47, "Molière": 4.93}, "formulas'_errors_in_%_of_r²SCAN's_area": {"ZBL": 1.2, "Kr–C": -10.6, "Molière": -1.4}, "nuclear_stopping": {"Sc on Pb": {"energy_in_the_laboratory_eV": 122, "eV_Å²": {"r²SCAN": 178.0, "ZBL": 180.0}}, "Pb on Sc": {"energy_in_the_laboratory_eV": 561, "eV_Å²": {"r²SCAN": 822.0, "ZBL": 832.0}}}}, {"energy_eV": 300, "area_Å²": {"r²SCAN": 3.03, "LDA": 3.01, "PBE0": 3.03, "ωB97M-V": 3.04, "Hartree–Fock": 3.07, "MP2": 3.04, "CCSD(T)": 3.04, "ZBL": 3.11, "Kr–C": 2.82, "Molière": 3.23}, "formulas'_errors_in_%_of_r²SCAN's_area": {"ZBL": 2.5, "Kr–C": -6.9, "Molière": 6.5}, "nuclear_stopping": {"Sc on Pb": {"energy_in_the_laboratory_eV": 365, "eV_Å²": {"r²SCAN": 324.0, "ZBL": 332.0}}, "Pb on Sc": {"energy_in_the_laboratory_eV": 1683, "eV_Å²": {"r²SCAN": 1490.0, "ZBL": 1530.0}}}}, {"energy_eV": 1000, "area_Å²": {"r²SCAN": 1.63, "LDA": 1.62, "PBE0": 1.63, "ωB97M-V": 1.63, "Hartree–Fock": 1.63, "MP2": 1.63, "CCSD(T)": 1.63, "ZBL": 1.69, "Kr–C": 1.56, "Molière": 1.84}, "formulas'_errors_in_%_of_r²SCAN's_area": {"ZBL": 4.1, "Kr–C": -4.2, "Molière": 13.2}, "nuclear_stopping": {"Sc on Pb": {"energy_in_the_laboratory_eV": 1217, "eV_Å²": {"r²SCAN": 580.0, "ZBL": 604.0}}, "Pb on Sc": {"energy_in_the_laboratory_eV": 5609, "eV_Å²": {"r²SCAN": 2670.0, "ZBL": 2780.0}}}}, {"energy_eV": 3000, "area_Å²": {"r²SCAN": 0.855, "LDA": 0.853, "PBE0": 0.855, "ωB97M-V": 0.856, "Hartree–Fock": 0.858, "MP2": 0.856, "CCSD(T)": 0.856, "ZBL": 0.893, "Kr–C": 0.829, "Molière": 0.977}, "formulas'_errors_in_%_of_r²SCAN's_area": {"ZBL": 4.4, "Kr–C": -3.1, "Molière": 14.2}, "nuclear_stopping": {"Sc on Pb": {"energy_in_the_laboratory_eV": 3651, "eV_Å²": {"r²SCAN": 915.0, "ZBL": 955.0}}, "Pb on Sc": {"energy_in_the_laboratory_eV": 16827, "eV_Å²": {"r²SCAN": 4220.0, "ZBL": 4400.0}}}}]}, "electronic_states": {"about": "In r²SCAN. The screening is the energy as a share of the bare nuclei's repulsion. The spin is the excess of electrons with one spin over those with the other, or 2S. Where S² is well over S(S + 1), the determinant mixes several spin states, and its spin needn't be the true ground state's. Other methods' spins are given where their lowest configuration's differs. A dipole is positive if the second atom's end is. The next configuration's energy is over the lowest's, and is given only where one that was run lies within 1 eV. It has to differ in its numbers of σ, π, δ or φ electrons, or of doubly filled orbitals.", "values": [{"distance_Å": 0.3, "screening": 0.118, "electrons": "36 σ, 43 π, 20 δ, 4 φ", "spin": 1, "S²": 0.75, "highest_filled_level_eV": -4.83, "dipole_D": 2.61, "starts_tried": 5}, {"distance_Å": 0.35, "screening": 0.0922, "electrons": "36 σ, 43 π, 20 δ, 4 φ", "spin": 1, "S²": 0.76, "highest_filled_level_eV": -4.52, "dipole_D": 2.87, "next_configuration_eV": 0.85, "starts_tried": 6}, {"distance_Å": 0.4, "screening": 0.0725, "electrons": "36 σ, 43 π, 20 δ, 4 φ", "spin": 1, "S²": 0.76, "highest_filled_level_eV": -2.81, "dipole_D": -0.62, "spin_in_other_methods": {"Hartree–Fock": 3}, "next_configuration_eV": 0.42, "starts_tried": 16}, {"distance_Å": 0.45, "screening": 0.0577, "electrons": "37 σ, 42 π, 20 δ, 4 φ", "spin": 3, "S²": 3.76, "highest_filled_level_eV": -3.15, "dipole_D": 2.39, "spin_in_other_methods": {"LDA": 1, "PBE0": 1, "ωB97M-V": 1, "MP2": 1, "CCSD(T)": 1}, "next_configuration_eV": 0.04, "starts_tried": 17}, {"distance_Å": 0.5, "screening": 0.0468, "electrons": "36 σ, 43 π, 20 δ, 4 φ", "spin": 1, "S²": 0.76, "highest_filled_level_eV": -2.91, "dipole_D": -2.07, "spin_in_other_methods": {"Hartree–Fock": 3}, "next_configuration_eV": 0.02, "starts_tried": 18}, {"distance_Å": 0.6, "screening": 0.0317, "electrons": "38 σ, 41 π, 20 δ, 4 φ", "spin": 1, "S²": 0.77, "highest_filled_level_eV": -3.28, "dipole_D": -4.4, "spin_in_other_methods": {"Hartree–Fock": 3}, "next_configuration_eV": 0.58, "starts_tried": 20}, {"distance_Å": 0.7, "screening": 0.0215, "electrons": "38 σ, 42 π, 19 δ, 4 φ", "spin": 3, "S²": 3.77, "highest_filled_level_eV": -3.23, "dipole_D": -2.62, "starts_tried": 27}, {"distance_Å": 0.8, "screening": 0.0149, "electrons": "38 σ, 43 π, 18 δ, 4 φ", "spin": 3, "S²": 3.76, "highest_filled_level_eV": -3.4, "dipole_D": -2.62, "next_configuration_eV": 0.23, "starts_tried": 20}, {"distance_Å": 0.9, "screening": 0.0106, "electrons": "38 σ, 43 π, 18 δ, 4 φ", "spin": 3, "S²": 3.76, "highest_filled_level_eV": -3.6, "dipole_D": -2.84, "next_configuration_eV": 0.96, "starts_tried": 19}, {"distance_Å": 1.0, "screening": 0.00772, "electrons": "38 σ, 43 π, 18 δ, 4 φ", "spin": 3, "S²": 3.76, "highest_filled_level_eV": -3.71, "dipole_D": -3.48, "next_configuration_eV": 0.66, "starts_tried": 24}, {"distance_Å": 1.1, "screening": 0.0057, "electrons": "38 σ, 43 π, 18 δ, 4 φ", "spin": 3, "S²": 3.76, "highest_filled_level_eV": -3.63, "dipole_D": -4.2, "next_configuration_eV": 0.32, "starts_tried": 24}, {"distance_Å": 1.2, "screening": 0.00423, "electrons": "38 σ, 44 π, 17 δ, 4 φ", "spin": 1, "S²": 0.75, "highest_filled_level_eV": -4.08, "dipole_D": -6.75, "spin_in_other_methods": {"Hartree–Fock": 3}, "next_configuration_eV": 0.1, "starts_tried": 24}, {"distance_Å": 1.3, "screening": 0.00312, "electrons": "38 σ, 44 π, 17 δ, 4 φ", "spin": 1, "S²": 0.76, "highest_filled_level_eV": -3.88, "dipole_D": -6.97, "spin_in_other_methods": {"Hartree–Fock": 3}, "next_configuration_eV": 0.39, "starts_tried": 23}, {"distance_Å": 1.4, "screening": 0.00229, "electrons": "38 σ, 44 π, 17 δ, 4 φ", "spin": 1, "S²": 0.76, "highest_filled_level_eV": -3.54, "dipole_D": -6.86, "spin_in_other_methods": {"Hartree–Fock": 3}, "next_configuration_eV": 0.35, "starts_tried": 22}, {"distance_Å": 1.5, "screening": 0.00166, "electrons": "39 σ, 44 π, 16 δ, 4 φ", "spin": 1, "S²": 0.75, "highest_filled_level_eV": -4.08, "dipole_D": -2.94, "spin_in_other_methods": {"Hartree–Fock": 3}, "next_configuration_eV": 0.19, "starts_tried": 20}, {"distance_Å": 1.6, "screening": 0.00117, "electrons": "39 σ, 44 π, 16 δ, 4 φ", "spin": 1, "S²": 0.75, "highest_filled_level_eV": -4.05, "dipole_D": -2.7, "next_configuration_eV": 0.61, "starts_tried": 16}, {"distance_Å": 1.8, "screening": 0.000541, "electrons": "39 σ, 44 π, 16 δ, 4 φ", "spin": 1, "S²": 0.76, "highest_filled_level_eV": -4.06, "dipole_D": -2.21, "next_configuration_eV": 0.96, "starts_tried": 14}, {"distance_Å": 2.0, "screening": 0.000193, "electrons": "39 σ, 44 π, 16 δ, 4 φ", "spin": 1, "S²": 0.78, "highest_filled_level_eV": -4.13, "dipole_D": -2.89, "spin_in_other_methods": {"Hartree–Fock": 3}, "next_configuration_eV": 0.54, "starts_tried": 16}, {"distance_Å": 2.2, "screening": 1.03e-05, "electrons": "39 σ, 44 π, 16 δ, 4 φ", "spin": 1, "S²": 0.88, "highest_filled_level_eV": -3.77, "dipole_D": -3.87, "spin_in_other_methods": {"Hartree–Fock": 3}, "next_configuration_eV": 0.07, "starts_tried": 20}, {"distance_Å": 2.4, "screening": -0.000108, "electrons": "40 σ, 43 π, 16 δ, 4 φ", "spin": 1, "S²": 1.16, "highest_filled_level_eV": -4.0, "dipole_D": -2.72, "spin_in_other_methods": {"PBE0": 3, "ωB97M-V": 3, "Hartree–Fock": 3, "MP2": 3, "CCSD(T)": 3}, "next_configuration_eV": 0.13, "starts_tried": 19}, {"distance_Å": 2.6, "screening": -0.000172, "electrons": "41 σ, 42 π, 16 δ, 4 φ", "spin": 1, "S²": 1.91, "highest_filled_level_eV": -3.88, "dipole_D": -2.91, "spin_in_other_methods": {"PBE0": 3, "ωB97M-V": 3, "Hartree–Fock": 3, "MP2": 3, "CCSD(T)": 3}, "next_configuration_eV": 0.02, "starts_tried": 25}]}, "convergence_with_the_basis": [{"distance_Å": 0.45, "r²SCAN_eV": {"double_zeta": 3224.7, "triple_zeta": 3182.1, "quadruple_zeta": 3178.7}, "triple_over_quadruple_in_%": 0.1}, {"distance_Å": 0.9, "r²SCAN_eV": {"double_zeta": 301.4, "triple_zeta": 292.2, "quadruple_zeta": 291.0}, "triple_over_quadruple_in_%": 0.4}, {"distance_Å": 1.5, "r²SCAN_eV": {"double_zeta": 28.24, "triple_zeta": 27.45, "quadruple_zeta": 27.34}, "triple_over_quadruple_in_%": 0.4}, {"distance_Å": 2.0, "r²SCAN_eV": {"double_zeta": 2.455, "triple_zeta": 2.396, "quadruple_zeta": 2.379}, "triple_over_quadruple_in_%": 0.7}], "against_VASP": {"about": "How close VASP's PAW files can come. These are other runs than those above: r²SCAN without spin and with Fermi smearing of 0.3 eV, for the pair and its atoms, so that both codes treat spin and occupations alike. The values are free energies. VASP had its PBE-made files, a cubic box of 11 Å and the stated cutoff. Its error is against PySCF with all electrons, and includes those of its frozen cores, its overlapping spheres, its cutoff and its box, and that of PySCF's basis. The box's reached 3.5% in tests with Cs, at 3 eV. VASP's error is given as a percentage only where the all-electron repulsion is over 3 eV. A null is a run that didn't converge or finish, as VASP's may not where its spheres overlap far.", "values": [{"distance_Å": 1.0, "all_electrons_eV": 191.6, "VASP_eV": {"Sc and Pb at 400 eV": 15.89, "Sc_sv and Pb_d at 400 eV": 160.8, "Sc_sv_GW and Pb_sv_GW at 900 eV": 223.2}, "error_in_%": {"Sc and Pb at 400 eV": -91.7, "Sc_sv and Pb_d at 400 eV": -16.1, "Sc_sv_GW and Pb_sv_GW at 900 eV": 16.5}}, {"distance_Å": 1.1, "all_electrons_eV": 128.5, "VASP_eV": {"Sc and Pb at 400 eV": 13.25, "Sc_sv and Pb_d at 400 eV": 106.7, "Sc_sv_GW and Pb_sv_GW at 900 eV": 143.8}, "error_in_%": {"Sc and Pb at 400 eV": -89.7, "Sc_sv and Pb_d at 400 eV": -16.9, "Sc_sv_GW and Pb_sv_GW at 900 eV": 11.9}}, {"distance_Å": 1.2, "all_electrons_eV": 87.36, "VASP_eV": {"Sc and Pb at 400 eV": 11.87, "Sc_sv and Pb_d at 400 eV": 72.36, "Sc_sv_GW and Pb_sv_GW at 900 eV": 93.72}, "error_in_%": {"Sc and Pb at 400 eV": -86.4, "Sc_sv and Pb_d at 400 eV": -17.2, "Sc_sv_GW and Pb_sv_GW at 900 eV": 7.3}}, {"distance_Å": 1.3, "all_electrons_eV": 59.6, "VASP_eV": {"Sc and Pb at 400 eV": 10.9, "Sc_sv and Pb_d at 400 eV": 50.08, "Sc_sv_GW and Pb_sv_GW at 900 eV": 62.07}, "error_in_%": {"Sc and Pb at 400 eV": -81.7, "Sc_sv and Pb_d at 400 eV": -16.0, "Sc_sv_GW and Pb_sv_GW at 900 eV": 4.2}}, {"distance_Å": 1.4, "all_electrons_eV": 40.5, "VASP_eV": {"Sc and Pb at 400 eV": 9.873, "Sc_sv and Pb_d at 400 eV": 35.07, "Sc_sv_GW and Pb_sv_GW at 900 eV": 41.34}, "error_in_%": {"Sc and Pb at 400 eV": -75.6, "Sc_sv and Pb_d at 400 eV": -13.4, "Sc_sv_GW and Pb_sv_GW at 900 eV": 2.1}}, {"distance_Å": 1.5, "all_electrons_eV": 27.27, "VASP_eV": {"Sc and Pb at 400 eV": 8.613, "Sc_sv and Pb_d at 400 eV": 24.56, "Sc_sv_GW and Pb_sv_GW at 900 eV": 27.48}, "error_in_%": {"Sc and Pb at 400 eV": -68.4, "Sc_sv and Pb_d at 400 eV": -9.9, "Sc_sv_GW and Pb_sv_GW at 900 eV": 0.8}}, {"distance_Å": 1.6, "all_electrons_eV": 18.11, "VASP_eV": {"Sc and Pb at 400 eV": 7.153, "Sc_sv and Pb_d at 400 eV": 17.04, "Sc_sv_GW and Pb_sv_GW at 900 eV": 18.17}, "error_in_%": {"Sc and Pb at 400 eV": -60.5, "Sc_sv and Pb_d at 400 eV": -5.9, "Sc_sv_GW and Pb_sv_GW at 900 eV": 0.3}}, {"distance_Å": 1.8, "all_electrons_eV": 7.429, "VASP_eV": {"Sc and Pb at 400 eV": 4.05, "Sc_sv and Pb_d at 400 eV": 7.535, "Sc_sv_GW and Pb_sv_GW at 900 eV": 7.464}, "error_in_%": {"Sc and Pb at 400 eV": -45.5, "Sc_sv and Pb_d at 400 eV": 1.4, "Sc_sv_GW and Pb_sv_GW at 900 eV": 0.5}}, {"distance_Å": 2.0, "all_electrons_eV": 2.293, "VASP_eV": {"Sc and Pb at 400 eV": 1.296, "Sc_sv and Pb_d at 400 eV": 2.461, "Sc_sv_GW and Pb_sv_GW at 900 eV": 2.331}}, {"distance_Å": 2.2, "all_electrons_eV": -0.21, "VASP_eV": {"Sc and Pb at 400 eV": -0.538, "Sc_sv and Pb_d at 400 eV": -0.109, "Sc_sv_GW and Pb_sv_GW at 900 eV": -0.169}}]}, "run_times": ["a free atom's levels in PySCF, in r²SCAN and then Hartree–Fock, to choose its frozen core, 2 runs (1 atoms): 9 to 15 s each on 16 vCPUs (AMD EPYC).", "all-electron runs of a free atom in PySCF: a search of its configurations in r²SCAN, and then LDA, PBE0, ωB97M-V, Hartree–Fock, MP2 and CCSD(T), 2 runs (1 atoms): 42 to 93 s each on 16 vCPUs (AMD EPYC).", "all-electron runs of the pair at each distance in PySCF: a search of its configurations in r²SCAN, and then LDA, PBE0, ωB97M-V, Hartree–Fock, MP2 and CCSD(T) (2 atoms): 9,067 s on 32 vCPUs (AMD EPYC).", "a search of the pair's configurations, in all-electron Hartree–Fock in PySCF (2 atoms): 7,210 s on 32 vCPUs (AMD EPYC).", "all-electron runs of a free atom in PySCF, from each high-spin filling of its s and d orbitals: r²SCAN, LDA, PBE0, ωB97M-V, Hartree–Fock, MP2 and CCSD(T) (1 atoms): 57 s on 16 vCPUs (AMD EPYC).", "all-electron r²SCAN single points without spin in PySCF, of the pair and its atoms (2 atoms): 409 s on 16 vCPUs (AMD EPYC)."]}